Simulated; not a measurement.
{"formula": "NaY2AgS4", "space_group": "Imma", "property": "refractive index and optical absorption", "method": {"name": "r²SCAN by independent particles, moved to HSE06's gap, without excitons, local fields, phonons or spin–orbit coupling", "program": "dft", "known_error": "In our tests on 54 crystals with direct gaps over 1.2 eV, it missed the refractive index measured below the gap by 3% on average, while Abbe numbers were about a quarter too high, and absorption near the edge was often only half the measured."}, "notes": ["The onsets share the error of HSE06's gap. In our tests on 80 compounds of Cu or Ag, HSE06 missed the measured gap by 0.35 eV on average, and was usually too narrow.", "Coordinates of k are in the reciprocal axes of the conventional cell.", "The remaining notes are on the crystal's structure and ground state.", "r²SCAN puts Cu's and Ag's filled d levels too high, so such a compound's gap is typically 0.6 to 1.1 eV too narrow, and can close."], "structure": {"cell": {"a": 7.854, "b": 7.988, "c": 11.247}, "sites": [["Na", "4c", 0.25, 0.25, 0.25], ["Ag", "4a", 0, 0, 0], ["Y", "4b", 0, 0, 0.5], ["Y", "4d", 0.25, 0.25, 0.75], ["S", "8h", 0, 0.0117, 0.7435], ["S", "8i", 0.2419, 0.25, 0.5054]], "relaxed_in": "r²SCAN", "starting_structure": "a calculated one from the Alexandria database"}, "values": {"refractive_index_at_long_wavelengths": 2.36, "electronic_permittivity": 5.55, "refractive_index_at_589_nm": 2.48, "refractive_index_at_589_nm_by_polarisation": {"along a": 2.49, "along b": 2.48, "along c": 2.48}, "birefringence_at_long_wavelengths": 0.009, "birefringence_at_589_nm": 0.011, "abbe_number": 14, "onset_of_direct_absorption_at_1_per_μm_eV": 3.32, "onset_above_band_gap_eV": 0.57, "onset_of_direct_absorption_at_10_per_μm_eV": 3.73, "direct_absorption_at_589_nm_per_μm": 0, "efficiency_of_an_ideal_solar_cell_0.5_μm_thick_by_direct_absorption_percent": 1.8}, "ground_state": {"method": "r²SCAN", "program": "dft", "energy_above_hull_meV_per_atom": 22, "magnetic_order": "none"}, "notes_on_the_results": {"notes": ["Every transition is moved up by 0.66 eV, which makes the least direct gap 3.22 eV, as in HSE06. The band gap in HSE06 is 2.74 eV, and without phonons nothing is absorbed between the two.", "The transition across r²SCAN's least direct gap, at a point near k = (0.17, 0, 0.25), is weak: its Kane energy 2|p|²/m is 0.02 eV, as a mean over polarisations (0.01 along a, 0.00 along b and 0.04 along c). The first transition at that point whose mean Kane energy is 1 eV or more lies 1.16 eV higher.", "Some polarisation reaches 1 per μm at 3.29 eV, and at 3.37 eV all of them do, a spread of 0.08 eV. By axis, it is first reached at 3.37 eV along a, 3.31 eV along b and 3.29 eV along c.", "Up to 10 eV, the mean ε₂, smoothed by 0.1 eV, has peaks of 6.9 at 4.9 eV and 9.2 at 6.8 eV.", "Sunlight (AM1.5G) offers 3.6 mA/cm² above the band gap of 2.74 eV, of which a film 500 nm thick on a mirror, with no reflection at its front, absorbs 0.8 by direct transitions. With only the radiative loss of a perfect absorber with that gap, a film's efficiency would be 1.8%. With so indirect a gap a real film also absorbs with a phonon's help, as silicon does, and could be far more efficient."]}, "run_times": {"this_property": ["HSE06 single point with band energies (16 atoms, 3×3×3 k-mesh, bands at 6 k-points): 28 s on 16 vCPUs (Intel Xeon).", "r²SCAN single point with independent-particle optics (16 atoms, 48 k-points, 161 bands, k·p interpolation between the k-points): 2.9 min on 4 vCPUs (Intel Xeon).", "r²SCAN single point with independent-particle optics (16 atoms, 48 k-points, 1 k-point for the optics, 51 empty bands): 32 s on 4 vCPUs (Intel Xeon).", "Together these used 21 vCPU-minutes."]}}